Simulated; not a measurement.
{"series": "XPS lines: interstitial H in a stack of amorphous SiO₂ on amorphous InGaZnO₄ (model 2), by its depth at interface 1, amorphous InGaZnO₄ under amorphous SiO₂", "what_changes": "its depth. The atom with the hole differs too, as each member says", "about": "These values are gathered from the members' own records, and the series may have further members that aren't given here. A pair of members is compared in the methods that have both. The methods disagree on it if two put it in opposite orders, each by more than any stated margin, and it's otherwise too close to tell if one is within that margin. Signs are counted likewise. A percentage is null where the mean size is within the margin. Agreement between methods doesn't show that they're right.", "quantities": [{"quantity": "the change that the defect makes in an atom's O 1s binding energy, in eV, with the defect in charge +1", "methods_and_checks": ["XPS binding energies by ΔSCF in VASP 6.6.1, with plane waves to 420 eV and PAW potentials, in the screened hybrid HSE06, the meta-GGA r²SCAN and the GGA PBEsol, each self-consistent. A binding energy is the total energy with one core electron taken from one atom, less the ground state's, with the atoms held. The valence electrons relax about the hole. The hole is spherical and has no spin, and the other core electrons are frozen, so there are no multiplets, spin–orbit splittings, satellites or widths. The structures were relaxed beforehand in our DFT code's HSE06. The runs have the one k-point (¼, ¼, ¼). The electron leaves the cell, and the hole's periodic images are removed by this study's own solution of Komsa and Pasquarello's model, with the layers' calculated optical permittivities. That leaves a lone hole at its nearest interface, with the thick layer on each side going on for ever, and with any layer of under 8.5 Å between them as it is. No layer has free carriers. The defect has the lowest form that a search found near its site, from starts that were built by rule or proposed by learned potentials. It's named as it was built, and its bonds show what it became. Only a few of the added and near atoms have a hole. Most near ones were picked for a bond to an added atom or for the largest change of their potential in our DFT code, so they aren't typical. Each charge has the spin that a search for lower electronic states found in our DFT code, and keeps it with the hole. Of the charges that stayed at the defect, those given are up to three that HSE06 has lowest as the Fermi level crosses the upper half of the gap of amorphous InGaZnO₄, with the one at its top, and the neutral one of a bare O vacancy. None under −4 was tried, and those over +4 only for some impurities and added protons. The defect's own images are removed by that model too, with static permittivities, and its cell is lined up with the clean stack at the far atoms. Each binding energy is calculated as a difference from the same line in a gas, and put on an absolute scale by the measured O 1s at 539.9 eV in H₂O (as given in Huang, J. Chem. Theory Comput., 20, 7990, 2024). A shift uses no measured value. The valence edge of amorphous InGaZnO₄ is its bulk's, at the layer's middle in the clean stack, in each functional's own bands, and a crystal's includes spin–orbit coupling. Its distance from this cell's last filled level is our DFT code's, with r²SCAN's for PBEsol. A measurement from the Fermi level is higher by that level's height over the edge. Against measurements, this study's HSE06 values (r²SCAN's at metals) were off on average by 0.32 eV (28.4%) in 55 shifts of atoms at interfaces or defects (with the right sign in 50 of the 51 of 0.3 eV or more), 0.33 eV (12.1%) in 16 shifts between layers (with the right sign in 16 of the 16 of 0.3 eV or more) and 0.42 eV (42% of a typical shift of 1 eV) in 38 lines counted from another element's or from a metal's Fermi level. Our marks are 25% with nine right signs in ten for each of the first two groups, and 0.5 eV for the third. By those, the first misses. Without GeO₂'s values, whose miss led us to change Ge's PAW file, the first group was 0.29 eV (26.6%) off, and the first misses. 49 more measured values have no calculated one. A measured peak's assignment to a bonding is itself often inferred, and some were measured on another shell, as Ga's and Ge's 3d. Of the shifts in the first two groups, O's 12 were 0.50 eV (32.1%) off. As a test of the frozen core, HSE06's shifts between gas molecules were set against all-electron ΔSCF in PySCF: O 1s was, on average over 15 shifts, 0.02 eV (1%) off. Each value is one atom's, in one small model, and atoms of one bonding differ by a few tenths of an eV in a glass. The core is frozen but for the hole."], "members": [{"member": "interstitial H, 5.0 Å into the amorphous InGaZnO₄ from interface 1: O111, bonded to the added H, with bonds to two Ga, one H and one Zn", "note": "With the defect in charge +1, 6 bonds beyond the defect's own atoms have formed or broken, so the changes include a rearrangement of the stack.", "HSE06": 1.85, "r²SCAN": 1.82, "PBEsol": 1.64}, {"member": "interstitial H, 0.6 Å into the amorphous InGaZnO₄ from interface 1: O120, bonded to the added H, with bonds to one Ga, one H and one In", "note": "With the defect in charge +1, O120 lies 1.6 Å from its own site in the clean stack.", "HSE06": 1.73, "r²SCAN": 1.73, "PBEsol": 1.57}, {"member": "interstitial H, 0.6 Å into the amorphous InGaZnO₄ from interface 1: O134, 2.4 Å from the defect's centre, with bonds to one In and one Si", "note": "With the defect in charge +1, O120 lies 1.6 Å from its own site in the clean stack.", "HSE06": 1.02, "r²SCAN": 1.0, "PBEsol": 0.9}, {"member": "interstitial H, 0.1 Å into the amorphous InGaZnO₄ from interface 1: O76, bonded to the added H, with bonds to two Zn, one H and one In", "HSE06": 3.23, "r²SCAN": 3.15, "PBEsol": 2.89}, {"member": "interstitial H, 2.8 Å into the amorphous SiO₂ from interface 2: O206, bonded to the added H, with bonds to one H, one In and one Si", "HSE06": 3.95, "r²SCAN": 3.9, "PBEsol": 3.65}], "agreement": {"margin": 0.1, "all methods": {"on_each_member's_sign": {"agree": 5, "disagree": 0}, "on_each_pair's_order": {"agree": 9, "disagree": 0, "too_close_to_tell": 1}}, "r²SCAN against HSE06": {"on_each_member's_sign": {"agree": 5, "disagree": 0}, "on_each_pair's_order": {"agree": 9, "disagree": 0, "too_close_to_tell": 1}, "mean_difference": -0.036, "mean_absolute_difference_as_percent_of_the_mean_size": 1.5, "mean_absolute_difference_in_changes_between_members_as_percent_of_their_mean_size": 2.6}, "PBEsol against HSE06": {"on_each_member's_sign": {"agree": 5, "disagree": 0}, "on_each_pair's_order": {"agree": 9, "disagree": 0, "too_close_to_tell": 1}, "mean_difference": -0.226, "mean_absolute_difference_as_percent_of_the_mean_size": 9.6, "mean_absolute_difference_in_changes_between_members_as_percent_of_their_mean_size": 7.9}}}]}